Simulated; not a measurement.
{"formula": "ScCoRuAl", "space_group": "F-43m", "property": "a calculation that gave no result", "of": {"calculation": "the spins' linear response", "settings": {"transition": "Néel", "functional": "r2SCAN"}}, "method": {"name": "the spins' linear response, for the crystal as relaxed in r²SCAN", "program": "dft"}, "notes": ["The remaining notes are on the crystal's structure and ground state.", "r²SCAN puts the magnetic metals Cr, Fe and Co too low in energy beside many of their compounds, so one that has been made can seem unstable, most of all where that element is among its competing phases.", "r²SCAN can give a metal moments that are too large, or that the real one lacks, and can choose the wrong order."], "structure": {"cell": {"a": 6.097}, "sites": [["Sc", "4a", 0, 0, 0], ["Co", "4c", 0.25, 0.25, 0.25], ["Ru", "4d", 0.75, 0.75, 0.75], ["Al", "4b", 0.5, 0.5, 0.5]], "relaxed_in": "r²SCAN", "starting_structure": "a calculated one from the Open Quantum Materials Database"}, "ground_state": {"method": "r²SCAN", "program": "dft", "energy_above_hull_meV_per_atom": 54, "magnetic_order": "antiferromagnetic"}, "notes_on_the_results": {"notes": ["The calculation in r²SCAN gave no ordering temperature. The response couldn't be completed, as happens where a moment dies on the finer mesh or the state is unstable, so there are no values."]}, "run_times": {"this_calculation": ["r²SCAN single point (8 atoms, 196 k-points, spin-polarised, light settings): 10 s on 4 vCPUs (AMD EPYC).", "r²SCAN single point with exchange couplings, stopped by an error (8 atoms, 864 k-points, spin-polarised): 86 s on 16 vCPUs (AMD EPYC).", "Together these used 24 vCPU-minutes."]}}